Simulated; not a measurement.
{"formula": "BaZrSi3O9", "space_group": "P-6c2", "property": "Pockels effect", "method": {"name": "r²SCAN perturbation theory for χ⁽²⁾, the Raman tensors, the Born charges and the vibrations at Γ, in a clamped cell at 0 K and at low optical frequency", "program": "The DFT code, with our own scripts for combining those by Veithen, Gonze and Ghosez's formula", "known_error": "In our tests on ten bulk crystals with gaps over 1.5 eV in r²SCAN, a main entry was typically 16% from the measured one and 0.6 to 1.3 times it, but three or four times off against films of AlN and GaN, and other entries were rougher."}, "notes": ["r is in Voigt's notation, with x along a and z along c. Symmetry gives the entries that aren't listed, and all change sign in the inverted crystal.", "Each largest value is over all polarisations of the light and directions of the field. The field's sense, which isn't given, is the one that makes r positive, and its parts' signs follow that.", "A field E changes the refractive index n by −n³rE/2.", "The remaining notes are on the crystal's structure and ground state.", "The gap in r²SCAN is typically 20 to 30% too narrow, by our tests."], "values": {"largest_r_pm_per_V": 1.46, "largest_n3r_pm_per_V": 6.99, "largest_n3r_over_the_permittivity_along_the_field_pm_per_V": 0.79, "of_the_largest_r": {"light_polarised": "along a", "field": "at θ = 90° from z and φ = 90° from x", "electrons_part_pm_per_V": 0.25, "ions_part_pm_per_V": 1.21, "clamped_permittivity_along_the_field": 8.8, "vibrations_that_give_most": [{"frequency_cm-1": 110, "part_pm_per_V": 0.58, "kinetic_energy": "69% on Ba and 17% on O"}, {"frequency_cm-1": 369, "part_pm_per_V": 0.4, "kinetic_energy": "89% on O"}, {"frequency_cm-1": 155, "part_pm_per_V": 0.2, "kinetic_energy": "61% on O and 38% on Si"}]}, "r_pm_per_V": {"r22": -1.46}, "electrons_parts_pm_per_V": {"r22": -0.25}, "ions_parts_pm_per_V": {"r22": -1.21}, "refractive_indices_for_light_polarised": {"across c": 1.687, "along c": 1.696}}, "measured": ["Measured: refractive index 1.679 (bazirite, at 589 nm, in the basal plane, natural mineral).", "Measured: refractive index 1.691 (bazirite, at 589 nm, along c).", "Measured: refractive index 1.6751 (bazirite, at 589 nm, in the basal plane, synthetic).", "Measured: refractive index 1.685 (at 589 nm, along c)."], "structure": {"cell": {"a": 6.785, "c": 10.059}, "sites": [["Ba", "2a", 0, 0, 0], ["Zr", "2c", "1/3", "2/3", 0], ["Si", "6k", 0.4436, 0.054, 0.25], ["O", "6k", 0.4213, 0.2842, 0.25], ["O", "12l", 0.0857, 0.4061, 0.117]], "relaxed_in": "r²SCAN", "starting_structure": "a calculated one from the Materials Project"}, "ground_state": {"method": "r²SCAN", "program": "dft", "energy_above_hull_meV_per_atom": 0, "magnetic_order": "none"}, "notes_on_the_results": {"notes": ["The electrons' response keeps r²SCAN's own gap, which is about 5.4 eV on its k-mesh, though a mesh can miss the band edges. The cell is clamped, as above its acoustic resonances, so the part that a piezoelectric strain adds is left out.", "The product n³r is largest for about the same light and field as r.", "The ratio of n³r to the clamped permittivity along the field is largest for about the same light and field as r."]}, "run_times": {"this_property": ["r²SCAN DFPT Raman tensors and χ⁽²⁾ with their ground state (28 atoms, 18 k-points, further k-points of its own for the field's response): 60 s on 16 vCPUs (AMD EPYC).", "r²SCAN DFPT Γ-point phonons, permittivity and Born charges with their ground state (28 atoms, 48 k-points, further k-points of its own for the field's response): 77 s on 16 vCPUs (AMD EPYC).", "Together these used 37 vCPU-minutes."]}}